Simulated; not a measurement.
{"formula": "Hf3ZrPt2", "space_group": "P4mm", "property": "orbital make-up of the electronic states", "method": {"name": "r²SCAN, with Löwdin's projections of the states", "program": "our DFT code", "known_error": "In our tests on 61 crystals, our DFT code and VASP agreed within 0.05 eV on a centre and 1 point on a share nine times in ten, but another choice of orbitals often changes a share by 10 to 60% of itself, and typically moves a centre by 0.1 eV, or by 0.3 for an early metal's d and 0.7 for a metal's p."}, "notes": ["Our DFT code projects the states on free atoms' orbitals, made orthogonal by Löwdin's method, and our own script averages over energy, so counts and shares are approximate.", "A shell's centre is the mean energy of the middle 80% of its filled states, over all its element's atoms, and its marks are the means around their 10% and 90% points. Its count includes its share of the bonds, so a formally empty shell has one too.", "Energies are from the Fermi level, and states are counted down to −12 eV, or −17 for Hf 5d and Zr 4d. A shell may have gaps between its marks, so its centre is a mean and needn't be a level. Weight in a distant band can pull a mark far out, and the centre too.", "Densities of states are of both spins, and are converged to about 5%, except beside narrow peaks and in dips. Those at the Fermi level are averaged over about 0.1 eV, so beside a steep edge they take in its tail.", "The rest of the states lies in shells that aren't named, such as most elements' outer s, or in no orbital, as between the atoms. Most metals' empty p shells aren't projected on, so their neighbours' counts and shares take in part of that weight.", "These states are calculated without spin–orbit coupling, which would split Hf 5d and Pt 5d."], "structure": {"cell": {"a": 3.323, "c": 10.551}, "sites": [["Hf", "1a", 0, 0, 0], ["Hf", "1a", 0, 0, 0.3111], ["Hf", "1b", 0.5, 0.5, 0.4959], ["Zr", "1b", 0.5, 0.5, 0.8115], ["Pt", "1a", 0, 0, 0.649], ["Pt", "1b", 0.5, 0.5, 0.1538]], "relaxed_in": "r²SCAN", "starting_structure": "a calculated one from the Open Quantum Materials Database"}, "values": {"filled_shells": {"Hf 5d": {"electrons_per_atom": 3.0, "centre_eV": -2.16, "lower_mark_eV": -5.1, "upper_mark_eV": -0.5}, "Zr 4d": {"electrons_per_atom": 3.1, "centre_eV": -1.95, "lower_mark_eV": -4.8, "upper_mark_eV": -0.5}, "Pt 5d": {"electrons_per_atom": 8.9, "centre_eV": -4.11, "lower_mark_eV": -5.2, "upper_mark_eV": -2.2}}, "states_at_the_fermi_level_per_eV_per_atom": 0.46, "mean_states_per_eV_per_atom_in_ranges_from_the_fermi_level": {"−1.5 to 0 eV": 0.9, "−0.3 to 0 eV": 0.55, "0 to 0.3 eV": 0.45, "0 to 1.5 eV": 0.78}, "shares_at_the_fermi_level_percent": {"Hf 5d": 47, "Zr 4d": 17, "Pt 5d": 14, "the rest": 21}, "states_at_the_fermi_level_per_eV_per_atom_of_its_element": {"Hf 5d": 0.44, "Zr 4d": 0.48, "Pt 5d": 0.2}}, "ground_state": {"method": "r²SCAN", "program": "our DFT code", "energy_above_hull_meV_per_atom": 47, "magnetic_order": "none"}, "notes_on_the_results": {"notes": ["Within 1.5 eV of the Fermi level the density of states, per eV and atom and averaged over about 0.1 eV, is highest (2.27) at −0.90 eV. It stays above half of that from −1.08 to −0.73 eV. Within 1.5 eV of the Fermi level it is lowest (0.38) at −1.30 eV.", "The remaining notes are on the crystal's structure and ground state.", "Another structure of this formula, one from Alexandria in space group Pmc2_1, lies 35 meV per atom below the crystal."]}, "run_times": {"this_property": ["Our DFT code, r²SCAN single point with density of states (6 atoms, 484 k-points, 2,800-point k-mesh for the density of states): 3.3 min on 4 vCPUs (Intel Xeon)."]}}